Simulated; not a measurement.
{"fragment": "SiN", "formula": "SiN", "face": "IrAl(110)", "about": "Part of a survey of atoms and small clusters of C, B, Si and P, some with N or O, which a precursor or co-reactant might leave in the thermal atomic layer deposition of IrAl on itself. The slab was cut from the crystal at rev-vdW-DF2's lattice (a = 3.006 Å), and is 6.5 Å thick, with its lowest 50% of atoms held and Al and Ir outermost. In rev-vdW-DF2 it had the lowest surface energy, by only 1 to 3%, of 8 endings of 5 low-index faces that aren't polar, each in its smallest cell, at chemical potentials midway between those of the film's equilibria with its two neighbouring solids. In rev-vdW-DF2's tests of this slab with Cl, CO and an adatom, a finer k-mesh than the energies' moved an energy of adsorption by up to 0.04 eV (2.2%), a wider cell (where the site was the same) by 0.02 eV (1.0%), and more held layers by 0.08 eV (4.1%), where the percentages are of those energies' mean size.", "method": "Plane-wave PAW DFT. rev-vdW-DF2 made the structures and vibrations, from starts that learned potentials proposed, and r²SCAN+rVV10, optB88-vdW and RPBE are single points on those structures. optB88-vdW is close kin to rev-vdW-DF2, so their agreement shows little, and RPBE has no dispersion, so it binds large fragments too weakly. A star marks what is adsorbed. Each fragment is alone in its cell on a clean face, where a film that grows is crowded and rough. Energies are electronic, with no zero-point energy unless they say so. The slab is Al32Ir32, with its lowest 32 atoms held, in a cell of 1.02 nm² by 22.5 Å, with a dipole correction. Its k-mesh is 2×2 shifted for structures and 3×3 for energies, which are extrapolated from a Gaussian smearing of 0.2 eV. Each energy had a search for lower electronic states. rev-vdW-DF2's also tested for a magnet, and the other methods have spin only where it found one. Free molecules and solids were relaxed in rev-vdW-DF2 too, in cells and meshes of their own, and each method has one cutoff for them and the slab. Atoms count as bonded within 1.22 times the sum of their covalent radii plus 0.1 Å, and hollows of different stacking aren't told apart. Wavenumbers are with the slab held still, so by the reduced mass the stretch of a bond to one of its atoms is too low, by up to about half where that atom is much the lighter.", "search": "The learned potential PET-MAD relaxed 40 starts, which were made by docking it at random sites. It then tried 16 changes to the lowest. Another learned potential relaxed 48 more starts. DFT relaxed 2 of the proposed structures.", "known_errors": ["Against 9 binding energies of H, O and small molecules on Ru, Rh and Ir, derived from measurements, the mean absolute error was 0.33 eV (29% of the mean size) in rev-vdW-DF2, 0.49 (43%) in r²SCAN+rVV10, 0.33 (29%) in optB88-vdW and 0.29 (25%) in RPBE. In rev-vdW-DF2, all of them were too strong. RPBE's error is mostly that of NH₃ and two alkanes, which it binds too weakly or not at all. In rev-vdW-DF2, 7 differences between them of over 0.2 eV (0.61 on average) were 25% off, and 100% had the right sign. So rev-vdW-DF2 missed our pass mark (0.2 eV and 25%, with differences under 50% off and 85% right in sign). Trends between faces are barely tested. No measured case had a halogen, a precursor or a large ligand, or was on Mo or a compound.", "No measured case had B, Si, P, a bare cluster or a C–C scission, and the error in an energy of formation grows with each atom.", "A random 75 early fragments were searched again, about three times as hard and from another seed. In rev-vdW-DF2 that found a state over 0.1 eV lower (3% of a mean formation energy) in 6 of them, by at most 0.8 eV. The larger ones among them had had about 50 to 65 starts on PET-MAD, where later ones have 112."], "formation_energy_eV": {"reaction": "NH3(g) + SiH4(g) → SiN* + 3.5 H2(g)", "rev-vdW-DF2": -0.2, "r²SCAN+rVV10": -0.06, "optB88-vdW": -0.19, "RPBE": 0.52, "range": "0.72 eV, 297% of their mean size (0.14 eV without RPBE)", "signs": "differ, but only by RPBE's"}, "in_rev-vdW-DF2": {"bonded": "N to 2 Al and 1 Ir; Si to 1 Al and 2 Ir", "bonds_to_the_slab_Å": {"N1–Al(s)": [1.97, 1.97], "N1–Ir(s)": [2.25], "Si2–Ir(s)": [2.44, 2.47], "Si2–Al(s)": [2.68]}, "own_bonds_Å": {"N1–Si2": 1.77}, "bader_charge_e": -0.82, "bader_charges_e": {"N1": -1.96, "Si2": 1.14}, "work_function_eV": {"clean": 5.22, "with_it": 5.09}, "d_band_centre_of_the_bonded_atoms_when_clean_eV": -1.69, "largest_move_of_a_slab_atom_Å": 0.26, "wavenumbers_cm-1": "179 223 264 368 411 702", "poses_and_their_eV_above_it_on_the_structures_mesh": [["N to 2 Al and 1 Ir; Si to 1 Al and 2 Ir", 0.0], ["N to 1 Al and 2 Ir; Si to 1 Al and 2 Ir", 0.07]], "structure_Å": "N1 0.00 0.00 1.21; Si2 -0.31 1.66 1.72; Al(s) 1.38 0.60 -0.07; Al(s) -0.44 -1.65 0.22; Ir(s) -1.50 0.80 -0.26; Ir(s) 0.33 3.10 -0.14"}, "run_times": ["a search for a fragment's poses with the learned potential PET-MAD (66 atoms): 97 s on 16 vCPUs (Intel Xeon).", "relaxations with a learned potential, and not DFT (66 atoms): 5 s on one shared H100.", "rev-vdW-DF2 relaxation of a slab, 3 runs (64 to 66 atoms): 18 to 51 s each on 16 vCPUs (AMD EPYC, Intel Xeon).", "rev-vdW-DF2 single point on a slab, with a search for lower electronic states, 4 runs (64 to 66 atoms): 18 to 309 s each on 16 vCPUs (AMD EPYC).", "r²SCAN+rVV10 single point on a slab, with a search for lower electronic states, 2 runs (64 to 66 atoms): 67 to 243 s each on 16 vCPUs (AMD EPYC, Intel Xeon).", "optB88-vdW single point on a slab, with a search for lower electronic states, 2 runs (64 to 66 atoms): 24 to 96 s each on 16 vCPUs (AMD EPYC, Intel Xeon).", "RPBE single point on a slab, with a search for lower electronic states, 2 runs (64 to 66 atoms): 18 to 19 s each on 16 vCPUs (AMD EPYC).", "rev-vdW-DF2 force constants of an adsorbate by finite differences in the DFT code (66 atoms): 113 s on 16 vCPUs (AMD EPYC)."]}